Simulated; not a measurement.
{"material": "Fm-3m HfO₂(110), distorted by relaxation, on Pm-3m FeCo(110)", "what": "A dielectric film's permittivity, and the inverse capacitance of its ideal interface, calculated in r²SCAN+rVV10", "check_against_measurements": "The interface capacitance from this method failed its check against measurements, so it is only an ideal, abrupt interface's and shouldn't be taken for a real device's. On six measured capacitors it did worse than guessing, being about 60 m²/F too low for two of amorphous Al₂O₃, for which sapphire stood in, and from 7 too low to 9 too high for the others. The permittivities were far better than guessing, but also missed the bars that were set beforehand: the static one through a few crystals with soft modes, and the electronic one narrowly.", "cell": {"method": "Both lattices are from r²SCAN+rVV10 in VASP, and the electrode is strained to fit the film. This is the pair's smallest fit, whose faces needn't be those that would grow. The learned potential PET-MAD, with D3's dispersion, relaxed 32 placings and chose the endings and how the two lie. The potential has no spin, so it held the electrode rigid, with stand-ins for any Fe or Co. r²SCAN+rVV10 in our DFT code then relaxed the stack to 0.01 eV/Å, within any symmetry that it nearly had, and with the electrode's last 3 Å held where that potential left it. In DFT the electrode started as a ferromagnet. It wasn't searched for unstable modes, and nothing tests whether the two would react.", "film": {"bulk_lattice_lengths_A": [5.038, 5.038, 5.038], "atoms": 72, "thickness_between_outer_atoms_A": 22.6, "plane_at_the_interface_before_relaxing": "2 Hf and 4 O"}, "electrode": {"bulk_lattice_lengths_A": [2.828, 2.828, 2.828], "atoms": 30, "thickness_between_outer_atoms_A": 8.0, "plane_at_the_interface_before_relaxing": "3 Fe and 3 Co", "strain_in_the_plane": "+2.9% and +2.9%"}, "shortest_distance_across": "1.97 Å, from the electrode's Fe to the film's O"}, "warnings": ["Some of these results are doubtful; see the notes after them."], "definitions": "The permittivity is along the film's normal. For a film of thickness t, 1/C per area is t/(ε ε₀) plus this one interface's inverse capacitance, and a capacitor's other interface adds its own. t counts from where the film would begin if all its atoms had the density of its middle, and each Å by which that plane is moved into the film adds 11.29/ε m²/F. A negative value only means that the film acts thinner than t. The added oxide thickness is the same quantity in Å of SiO₂. The electrode's imperfect screening is included. A small part of that, the Fermi level's rise within its bands, was worked out from its levels outside the program. Here t counts from 1.14 Å above the electrode's highest atom. Our DFT code's own output counts t from the input's dielectric_boundary, midway between the two sides, and lacks that small part, so it prints another value.", "with_relaxed_ions": {"method": "r²SCAN+rVV10, on 5×4 k-points with 0.15 eV of Gaussian smearing. A charged sheet over the film draws in 3×10¹² electrons per cm², and the values come from a straight line through the potential's change in the film. The ions relax in its field, at 0 K, with the film free along its normal and in shear but clamped in its plane. Constant forces cancel those that the first relaxation left.", "program": "Our DFT code (PAW, 500 eV)", "known_error": "The permittivity was a median of 4% from measurements at room temperature, on 39 crystals, but four of the five measured above 30 came out 18 to 110% too high. The inverse capacitance failed its check, and in trials on about 40 stacks a thicker film, a tighter relaxation or an electrode's finer k-mesh moved it by up to 0.8 m²/F, but for one that then fell into another structure.", "warnings": ["Some of these results are doubtful; see the notes after them."], "why_null": "The film is too thin or uneven for one permittivity, which varies by 12% in its middle.", "moment_of_the_cell_bohr_magnetons": 71.2, "errors_from_the_lines_bend_and_any_leak_alone": {"permittivity": 3.0, "inverse_capacitance_m2_per_F": 0.6}, "static_permittivity": null, "inverse_interface_capacitance_m2_per_F": 0.4, "added_oxide_thickness_A": 0.1, "notes_on_the_results": {"warnings": ["The gate stack's results may be inaccurate because the permittivity varies by 11.5% near the middle of the film. Use a thicker film of one material."]}}, "with_frozen_ions": {"method": "r²SCAN+rVV10, on 5×4 k-points with 0.15 eV of Gaussian smearing. A charged sheet over the film draws in 3×10¹² electrons per cm², and the values come from a straight line through the potential's change in the film. The ions are frozen.", "program": "Our DFT code (PAW, 500 eV)", "known_error": "The permittivity was 5% too high on average, against 36 measured crystals. This inverse capacitance wasn't compared with measurements. A k-mesh twice as fine moved it by up to 0.3 m²/F on ten electrodes. VASP repeated it within 0.5 on five of the six stacks that had a value in both codes.", "moment_of_the_cell_bohr_magnetons": 71.2, "errors_from_the_lines_bend_and_any_leak_alone": {"permittivity": 0.04, "inverse_capacitance_m2_per_F": 0.3}, "electronic_permittivity": 4.56, "inverse_interface_capacitance_m2_per_F": -0.5, "added_oxide_thickness_A": -0.2}, "bulk_crystal": {"method": "The dielectric response of the film's bulk crystal in r²SCAN+rVV10, along the film's normal, at 0 K and in a fixed cell", "program": "our DFT code", "known_error": "Against measurements, the electronic value was 5% too high on average (41 crystals). The static one was a median of 5% off (43), but up to 60% too high where a mode is soft, and over three times too high in rutile.", "pressure_at_this_lattice_GPa": 1.4, "static_permittivity": 31.9, "electronic_permittivity": 4.93}, "structure": {"about": "As relaxed above. The first 72 atoms are the film's.", "cell_in_the_plane_A": [[0.0, 5.038], [-7.125, 0.0]], "symbols": "Hf O O Hf O O Hf O O Hf O O Hf O O Hf O O Hf O O Hf O O Hf O O Hf O O Hf O O Hf O O Hf O O Hf O O Hf O O Hf O O Hf O O Hf O O Hf O O Hf O O Hf O O Hf O O Hf O O Hf O O Fe Co Fe Co Fe Co Fe Co Fe Co Fe Co Fe Co Fe Co Fe Co Fe Co Fe Co Fe Co Fe Co Fe Co Fe Co", "positions_A": "-2.61 2.31 36.91; -4.33 3.26 37.66; -8.29 0.95 37.35; -7.93 4.90 35.69; -2.32 1.23 35.08; -2.76 3.73 35.40; -2.49 2.59 33.44; -7.96 4.08 33.65; -4.40 1.67 33.82; -4.21 -0.07 31.36; -2.71 1.12 32.00; -2.25 3.74 31.27; -2.30 2.64 29.51; -4.41 3.76 29.67; -0.82 1.38 30.16; -4.14 0.14 27.90; -1.99 1.26 27.72; -2.58 3.78 27.75; -2.27 2.40 26.01; -3.72 3.62 25.16; -4.21 1.47 26.40; -3.77 -0.12 23.63; -2.32 1.08 24.49; -1.82 4.01 23.19; -1.88 2.67 21.69; -4.08 3.80 21.89; -3.44 1.29 21.92; -3.72 0.16 20.17; -1.60 1.21 19.99; -2.22 3.74 19.94; -1.78 2.38 18.24; -3.22 3.52 17.34; -3.77 1.33 18.50; -3.56 0.08 16.16; -1.83 1.11 16.68; -1.16 4.16 15.10; -5.93 2.42 36.89; -7.78 3.37 37.01; -4.27 0.99 36.84; -4.31 5.15 35.08; -6.35 1.13 35.31; -5.82 3.67 35.28; -6.08 2.71 33.38; -4.17 4.02 33.17; -7.75 1.67 33.10; -0.77 0.16 31.79; -5.74 1.29 31.56; -6.27 3.81 31.59; -6.03 2.40 29.85; -0.39 3.65 29.12; -3.86 1.25 29.62; -0.42 -0.12 27.55; -6.07 1.08 28.33; -5.62 3.95 27.13; -5.66 2.68 25.57; -0.72 3.81 25.79; -0.09 1.29 25.81; -0.38 0.17 24.07; -5.32 1.27 23.86; -5.97 3.80 23.83; -5.62 2.39 22.12; 0.06 3.57 21.22; -0.43 1.48 22.55; -7.09 4.92 19.73; -5.65 1.07 20.60; -5.17 4.00 19.30; -5.20 2.69 17.75; -0.34 3.88 17.95; -6.82 1.38 18.12; -7.01 0.23 16.31; -5.16 1.36 16.07; -5.45 3.93 16.18; -2.74 4.60 6.00; -2.74 2.08 6.00; -1.56 1.24 7.94; -3.93 0.40 7.94; -2.75 4.60 9.92; -2.75 2.09 9.91; -1.57 1.24 11.85; -3.95 0.40 11.89; -2.71 4.58 13.80; -2.77 1.99 13.76; -5.12 1.24 6.00; -5.12 3.76 6.00; -3.93 2.92 7.94; -6.31 2.08 7.94; -5.12 1.24 9.92; -5.12 3.76 9.91; -3.94 2.92 11.92; -6.29 2.08 11.90; -5.13 1.29 13.96; -5.07 3.82 13.89; -0.37 2.92 6.00; -0.37 0.40 6.00; -6.31 4.60 7.94; -1.56 3.76 7.94; -0.36 2.91 9.90; -0.36 0.39 9.91; -6.28 4.59 11.89; -1.53 3.74 11.83; -0.36 2.89 13.83; -0.36 0.45 13.71"}, "notes_on_the_results": {"warnings": ["In the film's middle, bonds have changed by 0.32 Å rms and the spacing by +8.5%. So it is no longer quite the named crystal."]}, "run_times": ["structure search with the learned potential PET-MAD and D3 (102 atoms): 167 s on 16 vCPUs (Intel Xeon).", "r²SCAN+rVV10 relaxation of the stack in our DFT code (102 atoms): 2,132 s on 32 vCPUs (AMD EPYC).", "r²SCAN+rVV10 gating of the stack with frozen ions in our DFT code (102 atoms): 976 s on 32 vCPUs (AMD EPYC).", "r²SCAN+rVV10 gating of the stack with relaxed ions in our DFT code (102 atoms): 3,870 s on 60 vCPUs (Intel Xeon).", "r²SCAN+rVV10 dielectric response of the bulk crystal in our DFT code (3 atoms): 16 s on 16 vCPUs (AMD EPYC)."]}